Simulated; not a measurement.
{"formula": "Ca2CuO2Br2", "space_group": "I4/mmm", "property": "electric field gradients and quadrupole couplings", "method": {"name": "r²SCAN+U+rVV10 (U = 3 eV on Cu)", "program": "dft", "known_error": "In our tests on 74 crystals, none a known magnet or with a U, 83 quadrupole couplings lay typically 10% from the measured ones, but small ones can be far off, and in four salts with nearly degenerate d orbitals Fe's Mössbauer splittings were mostly 1.6 to 3 times too large."}, "notes": ["The gradients are for atoms at rest. Vzz is the tensor's principal value of largest size. A coupling is the size of eQVzz/h, for the isotope's tabulated quadrupole moment Q (Stone, IAEA, INDC(NDS)-0833, 2021).", "The gradients are those of the magnetic state, whose order, uneven filling of the orbitals or slight distortion can give a site a gradient or an asymmetry that the structure's symmetry forbids. Where it makes a site's atoms differ, the largest is given. An NQR line leaves out the hyperfine field of that order, which would split it.", "The remaining notes are on the crystal's structure and ground state.", "In our tests on ten oxides and oxychlorides of divalent Cu, the gap in r²SCAN with a U missed measured ones by 0.4 eV on average, and was from 1.0 too narrow to 0.4 too wide.", "r²SCAN+U+rVV10 can choose the wrong magnetic order, or give one to a crystal that really has none."], "caution": "The crystal's structure or ground state is in some doubt; see the notes after the results.", "values": {"sites": {"Ca": {"Vzz_1e21_V_per_m2": 0.74, "asymmetry": 0.0, "isotope": "43Ca", "quadrupole_coupling_size_MHz": 0.734, "highest_NQR_line_MHz": 0.157}, "Cu": {"Vzz_1e21_V_per_m2": -8.98, "asymmetry": 0.0, "Vzz_axis": "along c", "isotope": "63Cu", "quadrupole_coupling_size_MHz": 47.8, "highest_NQR_line_MHz": 23.9}, "O": {"Vzz_1e21_V_per_m2": 8.68, "asymmetry": 0.25, "isotope": "17O", "quadrupole_coupling_size_MHz": 5.37, "highest_NQR_line_MHz": 1.59}, "Br": {"Vzz_1e21_V_per_m2": -1.47, "asymmetry": 0.0, "isotope": "79Br", "quadrupole_coupling_size_MHz": 11.0, "highest_NQR_line_MHz": 5.48}}}, "structure": {"cell": {"a": 3.855, "c": 17.116}, "sites": [["Ca", "4e", 0, 0, 0.4101], ["Cu", "2a", 0, 0, 0], ["O", "4c", 0, 0.5, 0], ["Br", "4e", 0, 0, 0.1717]], "relaxed_in": "r²SCAN+U+rVV10 (U = 3 eV on Cu)", "starting_structure": "a measured one from the Crystallography Open Database"}, "ground_state": {"method": "r²SCAN+U+rVV10", "program": "dft", "energy_above_hull_meV_per_atom": 0, "magnetic_order": "antiferromagnetic"}, "notes_on_the_results": {"notes": ["By Löwdin's projections, Cu's d orbitals hold 9.33 electrons, and dxy + dx²−y² − (dxz + dyz)/2 − dz² is −0.57, with z along the axis of Vzz. These counts move charge from anions to cations, so they compare only between sites with like neighbours, and to about 0.03 electron. A positive imbalance makes Vzz more positive, but uneven p orbitals, which aren't counted, often outweigh it.", "The remaining notes are on the crystal's structure and ground state.", "The electrons with a U may settle in several states, and this is the lowest that a search found in this cell."]}, "run_times": {"this_property": ["r²SCAN+U+rVV10 single point with electric field gradients (14 atoms, 200 k-points, spin-polarised): 23 s on 16 vCPUs (AMD EPYC).", "r²SCAN+U+rVV10 single point (14 atoms, 200 k-points, spin-polarised): 28 s on 16 vCPUs (AMD EPYC).", "Together these used 14 vCPU-minutes."]}}